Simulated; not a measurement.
{"material": "P-3m1 PtSe₂(0001) on I4₁md NbAs(101)", "family": "joints between two conductors", "design": {"substrate": "NbAs", "film": "PtSe2", "fit": 1}, "method": "One abrupt interface between two stoichiometric slabs in vacuum, at 0 K, with the film strained to the substrate. Indices are on the axes of each space group's standard setting. Each crystal was relaxed beforehand in r²SCAN+rVV10 in VASP. The learned potential PET-MAD ranked its faces and endings, and with D3 chose the arrangement, and but for magnetic metals and some other magnets set the film's thinning and inner displacements and each slab's far face, which DFT holds as they are. r²SCAN+rVV10 in our DFT code (PAW, 480 eV, dipole correction) relaxed up to 6 Å on each side of the interface, and the same atoms of each slab alone, for up to three pairs of endings. The values are those of the pair with the highest work of separation less the cost of its two cuts, which is the potential's less what the bare slabs gain in DFT.", "check_against_measurements": {"summary": "The works were compared with published values for 30 pairs. The 6 pairs of solid elements, whose values rest on estimated surface energies, were 0.27 J/m² off (root mean square), but the 24 of a metal on a carbide, nitride or boride, mostly measured as liquid drops and then raised by 28% (the median by which the solid metals' calculated surface energies exceed their liquids' measured surface tensions), were 1.3 J/m² too high on average, and their differences hardly beat predicting none (1.15 against 1.26 J/m²). The work functions of 41 faces, nearly all of elements, were 0.31 eV off, and 0.11 eV too low on average. Works between other compounds, and the distance, are unchecked. About a fifth of the library was added after this comparison: most of its magnets, ordered alloys and semimetals, every crystal of over 24 atoms, and those with Pr, Nd or a noble gas.", "properties": {"work of separation": {"bar": "missed, with an error in a change of 1.18 J/m², against a bar of 0.45 and 1.44 for predicting no change", "least_change_taken_as_resolved": "1.45 J/m²"}, "contact potential": {"bar": "missed, with an error in a change of 0.41 eV, against a bar of 0.30 and 0.82 for predicting no change", "least_change_taken_as_resolved": "0.45 eV"}}}, "warnings": ["Nothing tests how far the two crystals would react in time, or whether this interface could be grown. Other faces, endings or oxygen contents can give very different values."], "caution": "Some of these results are doubtful; see the notes after them.", "substrate": {"formula": "NbAs", "space_group": "I4_1md", "lattice_lengths_A": [3.454, 3.454, 11.718], "face": "(101)", "cells_in_the_ending": 1, "outer_planes_before_relaxing": "As, Nb at 0.6 Å, Nb at 1.4 Å, As at 2.5 Å", "on_the_relaxed_bare_face": "each element's outermost atom lies at a depth of 0.0 Å for As and 0.6 Å for Nb", "bare_work_function_eV": 4.47}, "film": {"formula": "PtSe2", "space_group": "P-3m1", "lattice_lengths_A": [3.73, 3.73, 5.346], "face": "(0001)", "cells_in_the_ending": 1, "outer_planes_before_relaxing": "Se, Pt at 1.3 Å, Se at 2.6 Å", "on_the_relaxed_bare_face": "each element's outermost atom lies at a depth of 0.0 Å for Se and 1.3 Å for Pt", "note": "The lattice lengths are the unstrained crystal's, and the bare levels the strained film's.", "bare_work_function_eV": 4.95}, "fit": "7 cells of PtSe₂(0001) on 4 of NbAs(101), with [1-100] along [1-1-1], in 84.4 Å² and 127 atoms; the film is strained by +2.9% and −2.8% in the plane and +0.3% along its normal", "values": {"work_of_separation_J_per_m2": 1.26, "shortest_distance_across_A": 2.54, "contact_potential_eV": 0.48}, "standard_errors": {"contact_potential_eV": 0.12}, "definitions": {"work_of_separation_J_per_m2": "The energy to part the interface into two relaxed slabs, with the film still strained.", "shortest_distance_across_A": "The shortest distance between an atom of the substrate and one of the film.", "contact_potential_eV": "The film's work function less the substrate's, on the bare faces that join.", "standard_errors": "Rough allowances for tied endings, a field in a slab, charge in r²SCAN's bands or a semimetal's gap on the k-mesh. They aren't statistical, and leave out the method's own error."}, "search": ["the learned potential PET-MAD, with D3's dispersion, relaxed 32 placings of 2 pairs of endings, and has a work of separation of 1.36 J/m² for this one", "NbAs ends, before relaxing and in one cell of its face, in As, Nb at 0.6 Å, Nb at 1.4 Å, As at 2.5 Å", "PtSe₂ ends, before relaxing and in one cell of its face, in Se, Pt at 1.3 Å, Se at 2.6 Å"], "other_endings": ["in the same DFT with NbAs ending in As, As at 0.8 Å, Nb at 1.4 Å, Nb at 2.2 Å, which ranks 0.95 J/m² behind: contact potential −0.41 eV and work of separation 0.47 J/m², with a bare work function of 5.36 eV for NbAs and Se–As nearest across (its joined cell's furthest atom, of Se, moved 0.32 Å)"], "bonding": "shortest distance across 2.54 Å (Se–Nb, the film's atom first); contacts within 1.17 times their covalent radii and 0.7 Å of both atoms' shortest: Se–Nb 14.2 per nm² at 2.54–3.08 Å", "structure": {"cell_A": [[1.727, 6.108, 0.0], [-12.087, 6.108, 0.0], [0.0, 0.0, 40.96]], "symbols": "As Nb Nb As As Nb Nb As As Nb Nb As As Nb Nb As As Nb Nb As As Nb Nb As As Nb Nb As As Nb Nb As As Nb Nb As As Nb Nb As As Nb Nb As As Nb Nb As As Nb Nb As As Nb Nb As As Nb Nb As As Nb Nb As Se Pt Se Se Pt Se Se Pt Se Se Pt Se Se Pt Se Se Pt Se Se Pt Se Se Pt Se Se Pt Se Se Pt Se Se Pt Se Se Pt Se Se Pt Se Se Pt Se Se Pt Se Se Pt Se Se Pt Se Se Pt Se Se Pt Se Se Pt Se Se Pt Se", "substrate_atoms": 64, "positions_from_the_learned_potential_A": [[-8.66, 4.73, 6.69], [-6.91, 8.69, 7.96], [-8.64, 11.31, 8.65], [-8.63, 7.14, 9.18], [-6.91, 9.96, 10.11], [-6.91, 7.56, 11.16], [-8.63, 10.37, 12.0], [-8.63, 6.15, 12.56], [-6.91, 8.96, 13.39], [-6.91, 6.58, 14.47], [-8.65, 9.38, 15.3], [-8.64, 5.16, 15.81], [-6.94, 7.98, 16.7], [-10.33, 5.57, 17.76], [-8.66, 8.38, 18.67], [-6.87, 10.22, 19.02], [-5.2, 4.73, 6.69], [-3.45, 8.69, 7.96], [-6.91, 5.2, 8.65], [-5.18, 7.14, 9.18], [-5.18, 3.85, 10.11], [-3.45, 7.56, 11.16], [-6.91, 4.26, 12.0], [-5.18, 6.15, 12.56], [-5.18, 2.85, 13.39], [-3.44, 6.58, 14.48], [-5.18, 9.39, 15.31], [-5.18, 5.18, 15.84], [-3.41, 8.0, 16.67], [-6.95, 5.6, 17.72], [-5.13, 8.44, 18.52], [-5.24, 4.25, 19.01], [-10.38, 10.84, 6.69], [-10.36, 8.69, 7.96], [-0.0, 5.2, 8.65], [0.0, 1.04, 9.18], [-10.36, 9.96, 10.11], [-10.36, 7.56, 11.16], [-0.0, 4.26, 12.0], [0.0, 0.04, 12.56], [-10.36, 8.96, 13.39], [-10.37, 6.58, 14.48], [-0.0, 3.27, 15.31], [-10.37, 11.27, 15.85], [-10.37, 7.98, 16.71], [0.02, 5.61, 17.81], [-0.01, 2.29, 18.69], [-10.33, 10.27, 19.1], [-1.75, 4.73, 6.69], [-1.72, 2.58, 7.96], [-3.46, 5.2, 8.65], [-1.73, 7.14, 9.18], [-1.73, 3.85, 10.11], [-1.73, 1.45, 11.16], [-3.45, 4.26, 12.0], [-1.73, 6.15, 12.56], [-1.73, 2.85, 13.39], [0.0, 6.58, 14.49], [-3.44, 3.29, 15.3], [-1.71, 5.17, 15.86], [-1.73, 1.88, 16.72], [-3.46, 5.64, 17.77], [-3.46, 2.35, 18.68], [-1.73, 4.23, 19.06], [-3.81, 2.29, 34.27], [-5.41, 3.73, 32.96], [-4.29, 7.79, 31.68], [-3.98, 2.21, 28.98], [-5.57, 3.65, 27.68], [-4.45, 7.71, 26.37], [-2.47, 7.92, 23.7], [-5.74, 3.45, 22.7], [-3.53, 7.04, 20.01], [-1.1, 4.91, 34.27], [-2.69, 6.35, 32.96], [-3.3, 4.3, 31.68], [-1.27, 4.83, 28.98], [-2.86, 6.27, 27.68], [-3.47, 4.22, 26.37], [-1.57, 4.79, 23.8], [-3.03, 5.99, 22.28], [-3.68, 3.74, 21.33], [-9.48, 10.15, 34.27], [1.01, 5.48, 32.96], [0.4, 3.42, 31.68], [-9.66, 10.06, 28.98], [0.84, 5.39, 27.68], [0.24, 3.34, 26.37], [-9.85, 10.25, 23.78], [0.58, 5.46, 22.54], [0.04, 3.28, 21.41], [-0.11, 1.42, 34.27], [-1.7, 2.86, 32.96], [-0.59, 6.91, 31.68], [-0.28, 1.34, 28.98], [-1.87, 2.78, 27.68], [-0.75, 6.84, 26.37], [-0.37, 1.21, 23.89], [-2.03, 2.56, 22.73], [-0.01, 6.95, 20.04], [-5.78, 9.27, 34.27], [-9.11, 4.6, 32.96], [-7.99, 8.66, 31.68], [-5.96, 9.19, 28.98], [-7.55, 10.63, 27.68], [-8.15, 8.58, 26.37], [-6.02, 9.06, 23.99], [-7.69, 10.68, 22.71], [-8.26, 8.61, 21.43], [-8.5, 6.66, 34.27], [-10.09, 8.09, 32.96], [-10.7, 6.04, 31.68], [-8.67, 6.57, 28.98], [-10.26, 8.01, 27.68], [-10.87, 5.96, 26.37], [-8.96, 6.55, 24.01], [-10.4, 8.02, 22.71], [-10.36, 6.86, 19.97], [-4.8, 5.78, 34.27], [-6.39, 7.22, 32.96], [-7.0, 5.17, 31.68], [-4.97, 5.7, 28.98], [-6.56, 7.14, 27.68], [-7.17, 5.09, 26.37], [-5.14, 5.68, 23.82], [-6.72, 7.11, 22.72], [-7.3, 5.05, 21.48]], "relaxed_positions_A": [[-8.66, 4.73, 6.69], [-6.91, 8.69, 7.96], [-8.64, 11.31, 8.65], [-8.63, 7.14, 9.18], [-6.91, 9.96, 10.11], [-6.91, 7.56, 11.16], [-8.63, 10.37, 12.0], [-8.63, 6.15, 12.56], [-6.91, 8.96, 13.39], [-6.91, 6.59, 14.49], [-8.64, 9.38, 15.32], [-8.65, 5.16, 15.82], [-6.94, 7.98, 16.74], [-10.34, 5.57, 17.77], [-8.71, 8.39, 18.69], [-6.86, 10.21, 19.03], [-5.2, 4.73, 6.69], [-3.45, 8.69, 7.96], [-6.91, 5.2, 8.65], [-5.18, 7.14, 9.18], [-5.18, 3.85, 10.11], [-3.45, 7.56, 11.16], [-6.91, 4.26, 12.0], [-5.18, 6.15, 12.56], [-5.18, 2.85, 13.39], [-3.44, 6.58, 14.49], [-5.18, 9.39, 15.33], [-5.17, 5.18, 15.84], [-3.4, 8.0, 16.68], [-6.92, 5.57, 17.71], [-5.1, 8.43, 18.54], [-5.22, 4.25, 19.03], [-10.38, 10.84, 6.69], [-10.36, 8.69, 7.96], [-0.0, 5.2, 8.65], [0.0, 1.04, 9.18], [-10.36, 9.96, 10.11], [-10.36, 7.56, 11.16], [0.0, 4.26, 12.0], [0.0, 0.04, 12.56], [-10.36, 8.96, 13.39], [-10.36, 6.58, 14.49], [-0.0, 3.28, 15.32], [-10.36, 11.27, 15.86], [-10.38, 7.97, 16.71], [0.01, 5.61, 17.8], [-0.02, 2.26, 18.69], [-10.36, 10.28, 19.1], [-1.75, 4.73, 6.69], [-1.72, 2.58, 7.96], [-3.46, 5.2, 8.65], [-1.73, 7.14, 9.18], [-1.73, 3.85, 10.11], [-1.73, 1.45, 11.16], [-3.45, 4.26, 12.0], [-1.73, 6.15, 12.56], [-1.73, 2.85, 13.39], [0.0, 6.58, 14.5], [-3.44, 3.3, 15.31], [-1.72, 5.18, 15.87], [-1.73, 1.89, 16.72], [-3.46, 5.65, 17.79], [-3.45, 2.32, 18.69], [-1.73, 4.24, 19.14], [-3.83, 2.19, 34.42], [-5.43, 3.62, 33.11], [-4.31, 7.68, 31.82], [-4.01, 2.1, 29.12], [-5.6, 3.54, 27.82], [-4.47, 7.6, 26.51], [-2.46, 7.89, 23.85], [-5.79, 3.34, 22.8], [-3.52, 7.03, 20.05], [-1.12, 4.8, 34.42], [-2.71, 6.24, 33.11], [-3.32, 4.19, 31.82], [-1.29, 4.72, 29.12], [-2.88, 6.16, 27.82], [-3.49, 4.11, 26.51], [-1.52, 4.75, 23.81], [-3.15, 5.95, 22.49], [-3.71, 3.72, 21.43], [-9.5, 10.04, 34.42], [0.99, 5.37, 33.11], [0.38, 3.32, 31.82], [-9.68, 9.96, 29.12], [0.82, 5.29, 27.82], [0.21, 3.24, 26.51], [-9.81, 10.01, 23.94], [0.68, 5.3, 22.76], [0.05, 3.2, 21.48], [-0.13, 1.31, 34.42], [-1.73, 2.75, 33.11], [-0.61, 6.81, 31.82], [-0.31, 1.23, 29.12], [-1.9, 2.67, 27.82], [-0.77, 6.73, 26.51], [-0.38, 1.14, 24.02], [-2.02, 2.49, 22.81], [-0.04, 6.96, 20.05], [-5.8, 9.17, 34.42], [-9.13, 4.5, 33.11], [-8.01, 8.55, 31.82], [-5.98, 9.08, 29.12], [-7.57, 10.52, 27.82], [-8.17, 8.48, 26.51], [-6.08, 8.96, 24.09], [-7.69, 10.53, 22.82], [-8.25, 8.49, 21.48], [-8.52, 6.55, 34.42], [-10.11, 7.99, 33.11], [-10.72, 5.94, 31.82], [-8.69, 6.47, 29.12], [-10.28, 7.91, 27.82], [-10.89, 5.86, 26.51], [-8.9, 6.43, 24.08], [-10.39, 7.87, 22.76], [-10.41, 6.84, 19.97], [-4.82, 5.68, 34.42], [-6.41, 7.11, 33.11], [-7.02, 5.06, 31.82], [-4.99, 5.59, 29.12], [-6.58, 7.03, 27.82], [-7.19, 4.98, 26.51], [-5.17, 5.51, 23.93], [-6.73, 6.97, 22.83], [-7.33, 4.92, 21.51]], "largest_force_eV_per_A": 0.055}, "notes_on_the_results": {"warnings": ["PtSe₂ has few states at its Fermi level, which its faces, strain or doping can therefore move, and it's calculated without spin–orbit coupling. On this k-mesh its slab shows a gap of 0.24 eV, within which that level is unsure, and the standard errors allow half of it.", "The joined cell has rearranged, moving an atom of Se in PtSe₂ by 1.6 Å, and another search could end elsewhere.", "The crystals have begun to react or mix, and the values include that. These atoms have lost at least half of their shortest bonds to their own crystal, and are bonded to the other: 3 Se of PtSe₂ (from Pt to Nb).", "The calculated cell of PtSe₂ differs in shape from its measured one by over 5%, so the fit and the strains may not be the real crystal's."]}, "run_times": ["structure search with the learned potential PET-MAD and D3 (127 atoms): 283 s on 16 vCPUs (AMD EPYC).", "r²SCAN+rVV10 relaxation of a slab in our DFT code, 5 runs (63 to 127 atoms): 57 to 1,349 s each on 16 vCPUs (Intel Xeon).", "r²SCAN+rVV10 single point of a slab in our DFT code, 2 runs (127 atoms): 318 to 481 s each on 60 vCPUs (AMD EPYC, Intel Xeon).", "r²SCAN+rVV10 single point of a slab in our DFT code, 3 runs (63 to 64 atoms): 226 to 490 s each on 16 vCPUs (Intel Xeon)."]}